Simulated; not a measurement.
{"formula": "TlAgThSe3", "space_group": "Cmcm", "property": "lattice thermal conductivity", "of": {"temperature_K": 600}, "method": {"name": "the phonons' Boltzmann equation with three-phonon, four-phonon and isotope scattering, and wave-like tunnelling between branches, on forces from r²SCAN+rVV10", "program": "The DFT code, phono3py 4.13 and FourPhonon 1.3, with our own scripts for the force constants", "known_error": "In our tests near 300 K, some in PBEsol, crystals that were too anharmonic for this method or had imaginary modes came out at 0.3 to 4 times the measured value."}, "notes": ["The crystal is taken as perfectly ordered, and any mixing of its elements on one kind of site, as in a solid solution, would usually lower the conductivity, and greatly if their masses differ widely.", "An element's sites are numbered in the order in which the structure lists them.", "Wavevectors q are in the reciprocal axes of the conventional cell. After ≡ comes the shortest equivalent one.", "The vibrations are calculated without spin–orbit coupling, which can shift them with such heavy atoms.", "The remaining notes are on the crystal's structure and ground state.", "r²SCAN+rVV10 puts Cu's and Ag's filled d levels too high, so such a compound's gap is typically 0.6 to 1.1 eV too narrow, and can close."], "caution": "Some of these results are doubtful; see the notes after them.", "values": {"conductivity_W_per_m_K": null}, "structure": {"cell": {"a": 4.292, "b": 14.073, "c": 11.041}, "sites": [["Tl", "4c", 0, 0.2525, 0.25], ["Ag", "4c", 0, 0.5437, 0.25], ["Th", "4a", 0, 0, 0], ["Se", "4c", 0, 0.9278, 0.25], ["Se", "8f", 0, 0.3631, 0.5455]], "relaxed_in": "r²SCAN+rVV10", "starting_structure": "a calculated one from the Alexandria database"}, "ground_state": {"method": "r²SCAN+rVV10", "program": "dft", "energy_above_hull_meV_per_atom": 0, "magnetic_order": "none"}, "notes_on_the_results": {"notes": ["The conductivity isn't settled, since in displacements as large as thermal motion's at 600 K the cubic forces are 32.3% of the harmonic ones, and we trust force constants of the lattice at rest only up to 30%. The fitted force constants give no imaginary phonon.", "Its phonons' widths are on average 12.2% of their frequencies, where we trust this perturbation theory only up to 8%. Without four-phonon scattering, whose calculated rates are unsure once they are so high, the mean width would be 4.9%. The solution itself came to 0.31 W/(m K), as a mean over directions. That and the figures below may be far off, and count as no values. In our tests, crystals that were too anharmonic mostly came out at 0.4 to 0.9 times their measured conductivities, but CuI at 4 times. The force constants were fitted to the forces in 118 randomly displaced supercells, with Born charges found by perturbation theory with r²SCAN.", "By direction, the solution came to 0.41 W/(m K) along a, 0.16 along b and 0.35 along c.", "The heat capacity is 1.48 MJ/(m³ K). In displacements as large as classical thermal motion's, the cubic forces are 32% of the harmonic ones. The strongest bonds set that figure, which says little of a loosely held atom. Over all the modes, most of which carry little heat, the phonons' widths are on average 12.2% of their frequencies, and would be 4.9% without four-phonon scattering. Four-phonon collisions make 38% of the scattering of those that carry the heat.", "Half of the heat is carried by phonons below 58 cm⁻¹, and nine tenths below 145, in a spectrum that reaches 198 and whose widest gap runs from 105 to 123. Half is carried by free paths of over 1.3 nm, in modes that hold 4.8% of the heat capacity. Half is carried by phonons that are faster than 1.2 km/s, and half by those that live longer than 1.1 ps. These medians follow whichever modes still carry the heat, so more scattering can raise them. Those figures are of the mean over directions. In the worst one, half of the heat is carried by modes that hold 0.12% of the heat capacity, and the carriers' velocities have a median component that way of 1.1 km/s, and their lifetimes a median of 4.5 ps. In the best, those are 2.2%, 1.2 km/s and 1.2 ps.", "By frequency, in steps of 20 cm⁻¹ from zero, the shares of the heat are 20, 17, 14, 18, 17, 0, 2, 4 and 4%, with 2% above 180. By branch, counted from the lowest at each wavevector, the first 6 carry 8, 9, 11, 3, 2 and 2%, and the other 30 together 65%.", "These are the 8 modes with the largest shares of the heat on this mesh of 750 wavevectors, each with its number of equivalent wavevectors, its frequency, speed and lifetime, and their joint share: branch 3 at q = (0, 1/5, 0), ×2, 11 cm⁻¹, 2.3 km/s, 15 ps, 2.2%; branch 3 at q = (1/15, 0, 0), ×2, 16 cm⁻¹, 3.0 km/s, 7.6 ps, 2.2%; branch 2 at q = (1/15, 0, 0), ×2, 9 cm⁻¹, 1.6 km/s, 24 ps, 1.9%; branch 3 at q = (1/15, 1/5, 0), ×4, 20 cm⁻¹, 2.7 km/s, 4.5 ps, 1.9%; branch 2 at q = (0, 0, 1/5), ×2, 10 cm⁻¹, 1.6 km/s, 14 ps, 1.4%; branch 1 at q = (0, 1/5, 1/5), ×4, 10 cm⁻¹, 1.4 km/s, 8.9 ps, 1.1%; branch 1 at q = (1/15, 1/5, 1/5), ×8, 11 cm⁻¹, 1.1 km/s, 8.2 ps, 1.1%; branch 2 at q = (0, 1/5, 0), ×2, 8 cm⁻¹, 1.6 km/s, 13 ps, 1.0%. The modes nearest Γ also stand for the longer waves that the mesh misses, so their shares, and those of the lowest frequencies, depend on the mesh. The four-phonon rates are sampled at random, so the lifetime and share of a mode that is scattered mostly that way can be far off.", "It would be 61% higher without four-phonon scattering, the same with one isotope of each element, and the same by relaxation times. Tunnelling between modes gives 41% of it, or 0.13 W/(m K), which is left out of the shares of the heat above. Our own correction for the longest sound waves, which phono3py's mesh samples poorly, gives 4% of the conductivity. In grains of 100 nm, whose walls scatter every phonon, it is 0.30 W/(m K), or 97% as much. That includes 0.13 W/(m K) of tunnelling, which was calculated again with the walls' scattering added to the modes' widths. Of the heat in those grains, tunnelling aside, half is carried below 60 cm⁻¹ and nine tenths below 148, and the lowest three branches carry 26%. With tunnelling, the conductivity within such a grain is 0.40 W/(m K) along a, 0.15 along b and 0.34 along c. Tunnelling isn't calculated again for the mean values without four-phonon scattering and with one isotope of each element, but is held at 0.13 W/(m K).", "By the fitted force constants, the lowest optical mode at Γ is 24 cm⁻¹, moving the atoms mostly along c, with 67% of its kinetic energy on Tl, 17% on Th and 11% on Se; and the lowest mode of the waves that double the cell, at the zone-boundary point q = (1, 0, 0) ≡ (0, 1, 0), is 10 cm⁻¹, moving the atoms mostly along c, with 39% of its kinetic energy on Tl, 28% on Th and 25% on Se (19% on Se2). Under 40 cm⁻¹ the fit can be off by tens of cm⁻¹, and can hide a weak instability. A mode can be low because its atoms are heavy, so these shares needn't show which atom is held most loosely.", "At 600 K its phonons are strongly damped. Heat then also shifts their frequencies, which is left out, and can change the value by a third or more.", "A separate calculation of its harmonic spectrum, by frozen waves, found no imaginary mode at its own wavevectors."]}, "run_times": {"this_property": ["Drawing of randomly displaced supercells: 2 s on 4 vCPUs (AMD EPYC).", "r²SCAN+rVV10 single point, 122 runs: from 8 s (36 atoms, 2×2×2 k-mesh) to 2.3 min (60 atoms, 2×2×2 k-mesh) on 16 vCPUs, summing to 70 min.", "r²SCAN DFPT permittivity and Born charges with their ground state (12 atoms, 81 k-points, further k-points of its own for the field's response): 66 s on 16 vCPUs (Intel Xeon).", "phono3py and FourPhonon, phonon Boltzmann transport with three-phonon scattering and randomly sampled four-phonon processes, after a fit of force constants to given forces (12 atoms, 750 three-phonon q-points): 5.6 min on 16 vCPUs (AMD EPYC).", "Together these used 20 vCPU-hours."]}}